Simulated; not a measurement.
{"formula": "CaMgIrGe2", "space_group": "I-4m2", "property": "Mössbauer parameters", "of": {"nucleus": "193Ir"}, "method": {"name": "r²SCAN", "program": "dft", "known_error": "These runs use's own PAW data, which differ from the ground state's."}, "notes": ["Spin–orbit coupling is left out, which can move the gradients at and beside Ir. In our tests it moved some heavy elements' by next to nothing, and Bi's in Bi₂Se₃ by over half."], "structure": {"cell": {"a": 4.114, "c": 11.161}, "sites": [["Ca", "2a", 0, 0, 0], ["Mg", "2c", 0, 0.5, 0.25], ["Ir", "2d", 0, 0.5, 0.75], ["Ge", "4e", 0, 0, 0.3868]], "relaxed_in": "r²SCAN", "starting_structure": "a calculated one from the Alexandria database"}, "values": {"sites": {"Ir": {"isomer_shift_mm_per_s": -0.31, "quadrupole_splitting_mm_per_s": -0.38, "Vzz_1e21_V_per_m2": -2.47, "asymmetry": 0, "Vzz_axis": "along c"}}}, "ground_state": {"method": "r²SCAN", "program": "dft", "energy_above_hull_meV_per_atom": 93, "magnetic_order": "none"}, "notes_on_the_results": {"notes": ["The parameters are for atoms at rest. Velocities are for the γ ray of 73 keV. The splitting has the sign of eQVzz, for the ground level's tabulated quadrupole moment Q of +751 mb (Stone, IAEA, INDC(NDS)-0833, 2021).", "By Löwdin's projections in the DFT code, Ir's d orbitals hold 8.26 electrons, and dxy + dx²−y² − (dxz + dyz)/2 − dz² is +0.16, with z along the axis of Vzz. These counts move charge from anions to cations, so they compare only between sites with like neighbours, and to about 0.03 electron. A positive imbalance makes Vzz more positive, but uneven p orbitals, which aren't counted, often outweigh it.", "The isomer shift is against Ir metal, from the density at the nucleus by a straight line that is fitted to the measured shifts of 7 sites. So few sites make the known error itself unsure, and five of them are complex ions, which we calculated in salts of our own choice."]}, "run_times": {"this_property": ["r²SCAN single point with electric field gradients (5 atoms, 4,000 k-points): 1.7 min on 4 vCPUs (Intel Xeon).", "r²SCAN single point with electric field gradients on a coarser k-mesh as a check (5 atoms, 1,944 k-points): 36 s on 4 vCPUs (Intel Xeon).", "r²SCAN single point (5 atoms, 864 k-points): 28 s on 4 vCPUs (Intel Xeon).", "Together these used 11 vCPU-minutes."]}}